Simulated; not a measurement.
{"film": "amorphous In–Zn oxide (In:Zn = 2:1)", "defect": "one H in an oxygen vacancy", "method": "Plane-wave PAW DFT in VASP 6.6.1, with the potentials In_d, Ga_d_GW, Zn, O and H, at 450 eV, in a periodic amorphous cell of about 72 metal atoms, made self-consistent at the one k-point (¼, ¼, ¼). Each run begins with a rough one in PBEsol, which in a charged cell gives a BRMIX warning, as it starts from neutral atoms. Every run is a single point at a structure that r²SCAN relaxed in our DFT code, in a cell that a learned potential had quenched. A defect's structure is a minimum from a search about one site. It needn't be the lowest there, nor its charge the stable one. The cell has one defect for about 100 O, and a uniform background cancels any charge. Its O are matched to the perfect film's by the least movement, which also names any vacant site, and a distance from the defect is from the nearest of that site and its H. r²SCAN and LAK are meta-GGAs, and HSE06 is a screened hybrid. A quadrupole coupling, as NMR sees it, is C_Q = eQV_zz/h, where V_zz is the largest principal value in size of the electric field gradient at the nucleus, with the atoms at rest and no spin. η is that tensor's asymmetry, from 0 to 1, and near 1 the sign of C_Q means little. Q is 2.85783 for ²H, −25.58 for ¹⁷O, 772 for ¹¹⁵In, 107 for ⁷¹Ga and 122 for ⁶⁷Zn, in mb (Pyykkö, Mol. Phys. 116, 1328, 2018), the last good to 8%. The cores are frozen, so their polarisation is left out. The atoms described are any H, any hydroxyl's O, the nearest metal to any H on metal and, where electrons are trapped, the nearby metal or pair of metals whose spheres gain most s electrons in r²SCAN. Beside an H, those must also match the metals that hold the electrons in our DFT code. If that leaves no O or no metal, the most changed one is added, which is that within 4 Å whose 1s level the defect moves most, up or down. In, Ga and Zn count as bonded to O within 2.65, 2.35 and 2.5 Å, and to H within 2.45, 2.2 and 2.25, and H to O within 1.3.", "film's_making": "The film is modelled by 8 cubic, periodic and stoichiometric cells of 168 atoms, with no surface and no hydrogen of their own. A learned potential cooled each from a melt, at 30 K/ps from 1,900 to 700 K, at no pressure. Most compositions were cooled more slowly, but those like this one then tend to crystallise. r²SCAN relaxed the cells to zero pressure, though a cube keeps a shear stress of about 1 GPa, and aged them: it put a vacancy (neutral, and +2) or a proton at each O, or a hydride beside each metal atom, relaxed, undid that and relaxed again, and kept any form that was over 0.04 eV lower with no O–O or metal–metal bond. A wider search can still find lower ones. A sputtered or ALD film isn't made so, and its structure may differ.", "known_errors": "Against PySCF's r²SCAN with all electrons in 11 small molecules, the gradients at In, Ga and Zn were on average 10 to 12% too small with the usual potentials, and 2 to 4% with semicore ones, which free the next s and p shells. With either they were about 4% too small at O, and 3% too large at H. In four cells of amorphous InGaZnO₄, semicore potentials raised In's by 10%, Ga's by 9% and Zn's by 4%. No value here is corrected for that. In five defects' cells with the usual potentials, a cutoff of 600 eV or four k-points moved an element's in r²SCAN by under 1% on average. No larger cell was tried, and no second code has repeated a film.", "lab_check": "Against seven measured couplings of Zn, Ga and O in crystalline oxides and hydroxides, r²SCAN's median miss was 20%, which misses our bar of 15%, LAK's 20% and HSE06's 18%. r²SCAN's were 20 to 26% too small at three Ga, 43% at the one Zn, and up to 17% too large at three O. With semicore potentials, which we tried afterwards, its median miss was 18%. We found none at In or H, or in a film.", "series": "Quadrupole couplings: single H atoms in oxygen vacancies in amorphous In–Zn oxide (In:Zn = 2:1)", "cell": {"name": "cell 7, site 78", "atoms_with_no_defect": "In48 Zn24 O96", "side_Å": 13.01, "film's_density_g/cm³": 6.48}, "charge": "−1", "hydrogen_is": "H on metal", "metals_about_the_vacant_site_in_the_perfect_film": "In3Zn", "atoms_within_4_Å_of_the_defect_or_described_below,_by_their_numbers_in_this_cell,_xyz_in_Å": "the vacant site: 2.76 1.28 -1.30; H 167: 0.00 0.00 0.00; Zn 60: 0.22 0.45 1.67; In 5: 1.65 -0.14 -1.03; In 26: 4.03 1.31 -2.77; In 32: 1.43 2.69 -1.57; O 128: 2.17 -0.63 1.00; In 7: -1.67 0.79 -1.67; O 150: -0.51 2.32 -0.90; Zn 65: -1.33 -2.18 0.60; O 94: -1.02 -1.04 2.19; O 117: 0.04 0.01 -2.64; O 95: 4.64 -0.67 -1.90; O 76: 5.24 2.55 -1.37; O 98: -2.93 0.31 -0.10; O 109: -1.57 -2.13 -1.33; O 135: -1.11 1.90 2.08; O 89: 2.81 0.65 -4.37; O 155: 2.70 4.39 -1.72; O 121: 4.06 2.55 1.29; O 130: 1.82 -2.12 -1.70; O 142: 0.80 2.78 -3.55; In 22: 3.81 0.41 1.79; O 105: 1.25 3.71 0.52; O 118: 0.26 -3.38 0.70; In 28: 4.40 4.19 -0.28; O 103: 1.79 1.22 2.88; In 18: -0.09 -2.04 -3.05; O 127: 4.03 3.36 -4.09; In 29: -0.83 3.57 0.74; In 3: 2.28 -2.68 1.56; Zn 69: 2.33 3.09 2.12; In 41: 0.59 0.93 -4.53; Zn 66: -6.42 1.42 -0.23; O 75: 5.83 0.14 0.99", "about_this_form": ["A wider search in r²SCAN has since found a lower form at this site and charge.", "Its H is bonded as at charge +1, and metals nearby trap the two further electrons. Except in Ga-rich films with no In, such forms nearly always lie over their site's form at +1 in HSE06, even with the Fermi level at the conduction edge."], "nuclei": [{"nucleus": "²H of atom 167", "is": "an H on metal", "neighbours_(and_how_many_O_each_metal_has)": "Zn at 1.74 Å (4 O), In at 1.95 Å (3 O); nearest O at 2.47 and 2.54 Å", "C_Q_MHz": {"r²SCAN": 0.037, "LAK": 0.038, "HSE06": 0.039}, "η": {"r²SCAN": 0.89, "LAK": 0.89, "HSE06": 0.87}}, {"nucleus": "¹⁷O of atom 150", "is": "the most changed O within 4 Å", "neighbours_(and_how_many_O_each_metal_has)": "In at 2.06 Å (5 O), In at 2.08 Å (5 O), In at 2.09 Å (4 O)", "from_the_defect_Å": 2.54, "in_the_perfect_film": "Zn at 2.10 Å (5 O), In at 2.15 Å (6 O), In at 2.17 Å (5 O), In at 2.30 Å (5 O)", "moved_from_there_Å": 1.4, "in_the_perfect_film_in_r²SCAN": {"C_Q_MHz": 1.37, "η": 0.63}, "C_Q_MHz": {"r²SCAN": 5.29, "LAK": 4.96, "HSE06": 5.59}, "η": {"r²SCAN": 0.16, "LAK": 0.17, "HSE06": 0.16}}, {"nucleus": "⁶⁷Zn of atom 60", "is": "the nearest metal to an H on metal", "neighbours": "O at 2.00, 2.01, 2.13 and 2.32 Å; H at 1.74 Å; nearest metal In at 3.11 Å", "from_the_defect_Å": 1.74, "in_the_perfect_film": "O at 2.00, 2.04, 2.10, 2.16 and 2.20 Å; nearest metal In at 3.11 Å", "moved_from_there_Å": 0.18, "in_the_perfect_film_in_r²SCAN": {"C_Q_MHz": -12.6, "η": 0.46}, "C_Q_MHz": {"r²SCAN": 12.2, "LAK": 12.3, "HSE06": 12.1}, "η": {"r²SCAN": 0.53, "LAK": 0.56, "HSE06": 0.55}}, {"nucleus": "¹¹⁵In of atom 5", "is": "a metal with a share of the trapped electrons", "neighbours": "O at 2.10, 2.15 and 2.28 Å; H at 1.95 Å; nearest metal In at 2.89 Å", "from_the_defect_Å": 1.83, "in_the_perfect_film": "O at 2.05, 2.06, 2.11, 2.17 and 2.19 Å; nearest metal Zn at 3.11 Å", "moved_from_there_Å": 0.23, "s_electrons_gained_in_r²SCAN": 0.09, "in_the_perfect_film_in_r²SCAN": {"C_Q_MHz": 196, "η": 0.96}, "C_Q_MHz": {"r²SCAN": -156, "LAK": -168, "HSE06": -163}, "η": {"r²SCAN": 0.81, "LAK": 0.72, "HSE06": 0.83}}, {"nucleus": "¹¹⁵In of atom 32", "is": "a metal with a share of the trapped electrons", "neighbours": "O at 2.08, 2.09, 2.13 and 2.33 Å; nearest metal In at 2.89 Å", "from_the_defect_Å": 1.95, "in_the_perfect_film": "O at 2.02, 2.09, 2.09, 2.17 and 2.30 Å; nearest metal Zn at 2.90 Å", "moved_from_there_Å": 0.22, "s_electrons_gained_in_r²SCAN": 0.06, "in_the_perfect_film_in_r²SCAN": {"C_Q_MHz": -212, "η": 0.51}, "C_Q_MHz": {"r²SCAN": 118, "LAK": 104, "HSE06": 121}, "η": {"r²SCAN": 0.71, "LAK": 0.77, "HSE06": 0.72}}], "other_atoms_within_4_Å": {"columns": "the atom (and its neighbours), its distance from the defect in Å, C_Q in MHz in the perfect film in r²SCAN, the same here in r²SCAN, LAK and HSE06, and η here in r²SCAN", "rows": ["In 26 (5 O, was 6 O) 1.93 247 154 157 160 0.65", "O 128 (In3Zn) 2.47 2.23 3.50 3.33 3.69 0.77", "In 7 (5 O, was 6 O) 2.49 176 184 185 192 0.72", "Zn 65 (4 O) 2.62 22.3 26.4 27.0 26.7 0.69", "O 94 (InZn3) 2.63 2.43 1.70 1.51 1.85 0.89", "O 117 (In4) 2.64 1.60 -1.03 -0.97 -1.11 0.21", "O 95 (In2Zn2) 2.78 -2.95 -2.37 -2.18 -2.62 0.58", "O 76 (In3Zn) 2.78 -1.34 1.47 1.31 1.62 0.65", "O 98 (In3) 2.95 5.69 5.53 5.13 5.81 0.32", "O 109 (In2Zn2) 2.96 -1.73 2.77 2.70 -2.92 1.00", "O 135 (In2Zn2) 3.03 -1.64 1.38 1.22 1.46 0.74", "O 89 (In3Zn) 3.13 2.85 -2.87 2.64 -3.11 0.98", "O 155 (In2Zn2) 3.14 2.38 2.10 2.11 2.15 0.90", "O 121 (In3Zn) 3.17 -3.64 3.95 3.72 4.11 0.95", "O 130 (In4) 3.27 -2.21 3.10 2.88 3.29 0.48", "O 142 (In3) 3.34 4.17 3.42 3.12 3.63 0.40", "In 22 (6 O) 3.37 -155 -192 -190 -202 0.30", "O 105 (In2Zn2, was In2Zn) 3.39 -2.93 2.74 2.65 2.80 0.53", "O 118 (In3Zn) 3.46 2.55 2.29 2.18 2.41 0.36", "In 28 (6 O) 3.49 155 169 168 177 0.64", "O 103 (In2Zn2) 3.61 -4.46 -4.63 -4.34 -4.89 0.55", "In 18 (6 O) 3.67 -247 -307 -304 -322 0.57", "O 127 (In2Zn2) 3.71 3.16 3.39 3.19 3.54 0.20", "In 29 (5 O, was 4 O) 3.74 -352 251 249 263 0.36", "In 3 (5 O) 3.85 166 182 179 190 0.41", "Zn 69 (4 O) 3.89 27.6 -20.9 -21.1 -21.5 0.46", "In 41 (6 O) 3.91 -160 -164 -162 -173 0.68", "Zn 66 (4 O) 3.98 18.1 21.7 22.0 22.0 0.48", "O 75 (In2Zn2) 3.99 1.98 2.11 2.07 2.26 0.29"]}, "run_times": ["r²SCAN ground state, with core levels and field gradients, in VASP, 2 runs (168 atoms): 639 to 696 s each on 16 vCPUs (AMD EPYC, Intel Xeon).", "LAK ground state, with core levels and field gradients, in VASP (168 atoms): 824 s on 16 vCPUs (Intel Xeon).", "HSE06 ground state, with core levels and field gradients, in VASP (168 atoms): 2,565 s on 16 vCPUs (AMD EPYC)."]}